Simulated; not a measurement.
{"series": "Ions by the loss of H from MH(OMe)2, in the gas", "what_changes": "the central atom, M", "about": "These values are gathered from the members' own records, and the series may have further members that aren't given here. A pair of members is compared in the methods that have both. The methods disagree on it if two put it in opposite orders, each by more than any stated margin, and it's otherwise too close to tell if one is within that margin. Signs are counted likewise. A percentage is null where the mean size is within the margin. Agreement between methods doesn't show that they're right.", "quantities": [{"quantity": "the threshold at 0 K of dissociative attachment, with the electron on what is lost, in eV", "methods_and_checks": ["A threshold is the least energy that an electron has to bring for the parts at rest, with no barrier or resonance calculated, and a negative one means that the step gives out energy. Single points in PySCF, in a triple-zeta basis with diffuse functions (quadruple zeta for CCSD(T)), on ωB97X-D3(BJ) structures, with a shared spin–orbit shift and, unless the value is vertical, zero-point energy. A member may never have been made. Each ion has the lowest form that any start reached. Other isomers weren't searched for, and may lie lower. Thresholds of attachment aren't checked against measurements."], "members": [{"member": "e⁻ + ScH(OMe)2 → Sc(OMe)2 + H⁻", "ωB97M-V": 2.36, "PBE0-D3(BJ)": 2.32, "r²SCAN-D4": 2.28, "B2GP-PLYP-D3(BJ)": 2.48, "CCSD(T)": 2.38}, {"member": "e⁻ + YH(OMe)2 → Y(OMe)2 + H⁻", "ωB97M-V": 2.27, "PBE0-D3(BJ)": 2.17, "r²SCAN-D4": 2.12, "B2GP-PLYP-D3(BJ)": 2.29, "CCSD(T)": 2.2}, {"member": "e⁻ + LaH(OMe)2 → La(OMe)2 + H⁻", "ωB97M-V": 2.13, "PBE0-D3(BJ)": 2.06, "r²SCAN-D4": 1.99, "B2GP-PLYP-D3(BJ)": 2.14, "CCSD(T)": 2.03}, {"member": "e⁻ + BH(OMe)2 → B(OMe)2 + H⁻", "ωB97M-V": 3.85, "PBE0-D3(BJ)": 3.77, "r²SCAN-D4": 3.65, "B2GP-PLYP-D3(BJ)": 3.97, "CCSD(T)": 3.85}, {"member": "e⁻ + AlH(OMe)2 → Al(OMe)2 + H⁻", "ωB97M-V": 2.99, "PBE0-D3(BJ)": 2.87, "r²SCAN-D4": 2.8, "B2GP-PLYP-D3(BJ)": 3.08, "CCSD(T)": 2.96}, {"member": "e⁻ + GaH(OMe)2 → Ga(OMe)2 + H⁻", "ωB97M-V": 2.63, "PBE0-D3(BJ)": 2.65, "r²SCAN-D4": 2.56, "B2GP-PLYP-D3(BJ)": 2.82, "CCSD(T)": 2.74}, {"member": "e⁻ + InH(OMe)2 → In(OMe)2 + H⁻", "ωB97M-V": 2.16, "PBE0-D3(BJ)": 2.12, "r²SCAN-D4": 2.0, "B2GP-PLYP-D3(BJ)": 2.26, "CCSD(T)": 2.2}, {"member": "e⁻ + SiH(OMe)2 → Si(OMe)2 + H⁻", "ωB97M-V": 0.79, "PBE0-D3(BJ)": 1.19, "r²SCAN-D4": 1.24, "B2GP-PLYP-D3(BJ)": 1.19, "CCSD(T)": 0.96}, {"member": "e⁻ + GeH(OMe)2 → Ge(OMe)2 + H⁻", "ωB97M-V": 0.26, "PBE0-D3(BJ)": 0.52, "r²SCAN-D4": 0.53, "B2GP-PLYP-D3(BJ)": 0.51, "CCSD(T)": 0.34}, {"member": "e⁻ + SnH(OMe)2 → Sn(OMe)2 + H⁻", "ωB97M-V": 0.15, "PBE0-D3(BJ)": 0.34, "r²SCAN-D4": 0.34, "B2GP-PLYP-D3(BJ)": 0.25, "CCSD(T)": 0.14}], "agreement": {"margin": 0.05, "all methods": {"on_each_member's_sign": {"agree": 10, "disagree": 0}, "on_each_pair's_order": {"agree": 43, "disagree": 0, "too_close_to_tell": 2}}, "PBE0-D3(BJ) against ωB97M-V": {"on_each_member's_sign": {"agree": 10, "disagree": 0}, "on_each_pair's_order": {"agree": 43, "disagree": 0, "too_close_to_tell": 2}, "mean_difference": 0.042, "mean_absolute_difference_as_percent_of_the_mean_size": 6.7, "mean_absolute_difference_in_changes_between_members_as_percent_of_their_mean_size": 14.1}, "r²SCAN-D4 against ωB97M-V": {"on_each_member's_sign": {"agree": 10, "disagree": 0}, "on_each_pair's_order": {"agree": 44, "disagree": 0, "too_close_to_tell": 1}, "mean_difference": -0.008, "mean_absolute_difference_as_percent_of_the_mean_size": 9.7, "mean_absolute_difference_in_changes_between_members_as_percent_of_their_mean_size": 17.8}, "B2GP-PLYP-D3(BJ) against ωB97M-V": {"on_each_member's_sign": {"agree": 10, "disagree": 0}, "on_each_pair's_order": {"agree": 43, "disagree": 0, "too_close_to_tell": 2}, "mean_difference": 0.14, "mean_absolute_difference_as_percent_of_the_mean_size": 7.1, "mean_absolute_difference_in_changes_between_members_as_percent_of_their_mean_size": 9.1}, "CCSD(T) against ωB97M-V": {"on_each_member's_sign": {"agree": 10, "disagree": 0}, "on_each_pair's_order": {"agree": 43, "disagree": 0, "too_close_to_tell": 2}, "mean_difference": 0.021, "mean_absolute_difference_as_percent_of_the_mean_size": 3.2, "mean_absolute_difference_in_changes_between_members_as_percent_of_their_mean_size": 7.1}}}, {"quantity": "the threshold at 0 K of dissociative ionisation, in eV", "methods_and_checks": ["A threshold is the least energy that an electron has to bring for the parts at rest, with no barrier or resonance calculated, and a negative one means that the step gives out energy. Single points in PySCF, in a triple-zeta basis with diffuse functions (quadruple zeta for CCSD(T)), on ωB97X-D3(BJ) structures, with a shared spin–orbit shift and, unless the value is vertical, zero-point energy. A member may never have been made. Each ion has the lowest form that any start reached. Other isomers weren't searched for, and may lie lower. The check that follows covers only the members that are marked as within it. On 16 measured thresholds of dissociative ionisation (of halomethanes, three hydrides and three carbonyls), ωB97M-V is off by a mean of 0.25 eV (2.1%), which passes the limit of 3% that was set beforehand, as do its trends."], "members": [{"member": "e⁻ + ScH(OMe)2 → Sc(OMe)2⁺ + H + 2 e⁻", "ωB97M-V": 8.8, "PBE0-D3(BJ)": 8.61, "r²SCAN-D4": 8.55, "B2GP-PLYP-D3(BJ)": 8.7, "CCSD(T)": 8.85}, {"member": "e⁻ + YH(OMe)2 → Y(OMe)2⁺ + H + 2 e⁻", "ωB97M-V": 8.44, "PBE0-D3(BJ)": 8.22, "r²SCAN-D4": 8.22, "B2GP-PLYP-D3(BJ)": 8.27, "CCSD(T)": 8.43}, {"member": "e⁻ + LaH(OMe)2 → La(OMe)2⁺ + H + 2 e⁻", "ωB97M-V": 7.6, "PBE0-D3(BJ)": 7.46, "r²SCAN-D4": 7.45, "B2GP-PLYP-D3(BJ)": 7.45, "CCSD(T)": 7.54}, {"member": "e⁻ + BH(OMe)2 → B(OMe)2⁺ + H + 2 e⁻", "ωB97M-V": 10.49, "PBE0-D3(BJ)": 10.47, "r²SCAN-D4": 10.52, "B2GP-PLYP-D3(BJ)": 10.41, "CCSD(T)": 10.6}, {"member": "e⁻ + AlH(OMe)2 → Al(OMe)2⁺ + H + 2 e⁻", "ωB97M-V": 10.46, "PBE0-D3(BJ)": 10.41, "r²SCAN-D4": 10.46, "B2GP-PLYP-D3(BJ)": 10.34, "CCSD(T)": 10.48}, {"member": "e⁻ + GaH(OMe)2 → Ga(OMe)2⁺ + H + 2 e⁻", "ωB97M-V": 10.79, "PBE0-D3(BJ)": 10.66, "r²SCAN-D4": 10.75, "B2GP-PLYP-D3(BJ)": 10.64, "CCSD(T)": 10.81}, {"member": "e⁻ + InH(OMe)2 → In(OMe)2⁺ + H + 2 e⁻", "ωB97M-V": 10.35, "PBE0-D3(BJ)": 10.15, "r²SCAN-D4": 10.19, "B2GP-PLYP-D3(BJ)": 10.15, "CCSD(T)": 10.32}, {"member": "e⁻ + SiH(OMe)2 → Si(OMe)2⁺ + H + 2 e⁻", "ωB97M-V": 10.15, "PBE0-D3(BJ)": 10.2, "r²SCAN-D4": 10.19, "B2GP-PLYP-D3(BJ)": 10.12, "CCSD(T)": 10.28}, {"member": "e⁻ + GeH(OMe)2 → Ge(OMe)2⁺ (rearranged) + H + 2 e⁻", "note": "Ge(OMe)2⁺ has 1 stretched or broken C–H bond (2.29 Å) and 1 new O–H contact at a bonding distance (0.98 Å). So this value isn't comparable with an intact ion's.", "ωB97M-V": 9.89, "PBE0-D3(BJ)": 9.91, "r²SCAN-D4": 10.03, "B2GP-PLYP-D3(BJ)": 9.92, "CCSD(T)": 10.08}, {"member": "e⁻ + SnH(OMe)2 → Sn(OMe)2⁺ (rearranged) + H + 2 e⁻", "note": "Sn(OMe)2⁺ has 1 stretched or broken C–H bond (2.16 Å) and 1 new O–H contact at a bonding distance (0.98 Å). So this value isn't comparable with an intact ion's.", "ωB97M-V": 9.26, "PBE0-D3(BJ)": 9.17, "r²SCAN-D4": 9.29, "B2GP-PLYP-D3(BJ)": 9.11, "CCSD(T)": 9.31}], "agreement": {"margin": 0.05, "all methods": {"on_each_member's_sign": {"agree": 10, "disagree": 0}, "on_each_pair's_order": {"agree": 43, "disagree": 0, "too_close_to_tell": 2}}, "PBE0-D3(BJ) against ωB97M-V": {"on_each_member's_sign": {"agree": 10, "disagree": 0}, "on_each_pair's_order": {"agree": 43, "disagree": 0, "too_close_to_tell": 2}, "mean_difference": -0.097, "mean_absolute_difference_as_percent_of_the_mean_size": 1.2, "mean_absolute_difference_in_changes_between_members_as_percent_of_their_mean_size": 9.3}, "r²SCAN-D4 against ωB97M-V": {"on_each_member's_sign": {"agree": 10, "disagree": 0}, "on_each_pair's_order": {"agree": 43, "disagree": 0, "too_close_to_tell": 2}, "mean_difference": -0.058, "mean_absolute_difference_as_percent_of_the_mean_size": 1.1, "mean_absolute_difference_in_changes_between_members_as_percent_of_their_mean_size": 12.5}, "B2GP-PLYP-D3(BJ) against ωB97M-V": {"on_each_member's_sign": {"agree": 10, "disagree": 0}, "on_each_pair's_order": {"agree": 43, "disagree": 0, "too_close_to_tell": 2}, "mean_difference": -0.112, "mean_absolute_difference_as_percent_of_the_mean_size": 1.2, "mean_absolute_difference_in_changes_between_members_as_percent_of_their_mean_size": 6.5}, "CCSD(T) against ωB97M-V": {"on_each_member's_sign": {"agree": 10, "disagree": 0}, "on_each_pair's_order": {"agree": 43, "disagree": 0, "too_close_to_tell": 2}, "mean_difference": 0.047, "mean_absolute_difference_as_percent_of_the_mean_size": 0.7, "mean_absolute_difference_in_changes_between_members_as_percent_of_their_mean_size": 7.5}}}, {"quantity": "the threshold at 0 K of dissociative attachment, with the electron on what remains, in eV", "methods_and_checks": ["A threshold is the least energy that an electron has to bring for the parts at rest, with no barrier or resonance calculated, and a negative one means that the step gives out energy. Single points in PySCF, in a triple-zeta basis with diffuse functions (quadruple zeta for CCSD(T)), on ωB97X-D3(BJ) structures, with a shared spin–orbit shift and, unless the value is vertical, zero-point energy. A member may never have been made. Each ion has the lowest form that any start reached. Other isomers weren't searched for, and may lie lower. Thresholds of attachment aren't checked against measurements."], "members": [{"member": "e⁻ + ScH(OMe)2 → Sc(OMe)2⁻ + H", "ωB97M-V": 2.45, "PBE0-D3(BJ)": 2.33, "r²SCAN-D4": 2.47, "B2GP-PLYP-D3(BJ)": 2.36, "CCSD(T)": 2.28}, {"member": "e⁻ + YH(OMe)2 → Y(OMe)2⁻ + H", "ωB97M-V": 2.23, "PBE0-D3(BJ)": 2.05, "r²SCAN-D4": 2.18, "B2GP-PLYP-D3(BJ)": 2.05, "CCSD(T)": 1.99}, {"member": "e⁻ + LaH(OMe)2 → La(OMe)2⁻ + H", "ωB97M-V": 2.26, "PBE0-D3(BJ)": 2.08, "r²SCAN-D4": 2.22, "B2GP-PLYP-D3(BJ)": 2.03, "CCSD(T)": 1.96}, {"member": "e⁻ + BH(OMe)2 → B(OMe)2⁻ + H", "ωB97M-V": 4.07, "PBE0-D3(BJ)": 4.04, "r²SCAN-D4": 4.06, "B2GP-PLYP-D3(BJ)": 4.14, "CCSD(T)": 4.06}, {"member": "e⁻ + AlH(OMe)2 → Al(OMe)2⁻ + H", "ωB97M-V": 2.16, "PBE0-D3(BJ)": 2.05, "r²SCAN-D4": 2.15, "B2GP-PLYP-D3(BJ)": 2.21, "CCSD(T)": 2.16}, {"member": "e⁻ + GaH(OMe)2 → Ga(OMe)2⁻ + H", "ωB97M-V": 1.14, "PBE0-D3(BJ)": 1.12, "r²SCAN-D4": 1.15, "B2GP-PLYP-D3(BJ)": 1.19, "CCSD(T)": 1.22}, {"member": "e⁻ + InH(OMe)2 → In(OMe)2⁻ + H", "ωB97M-V": 0.34, "PBE0-D3(BJ)": 0.25, "r²SCAN-D4": 0.26, "B2GP-PLYP-D3(BJ)": 0.21, "CCSD(T)": 0.29}, {"member": "e⁻ + GeH(OMe)2 → Ge(OMe)2⁻ + H", "ωB97M-V": 0.82, "PBE0-D3(BJ)": 0.8, "r²SCAN-D4": 0.86, "B2GP-PLYP-D3(BJ)": 0.85, "CCSD(T)": 0.86}, {"member": "e⁻ + SnH(OMe)2 → Sn(OMe)2⁻ + H", "ωB97M-V": 0.24, "PBE0-D3(BJ)": 0.19, "r²SCAN-D4": 0.25, "B2GP-PLYP-D3(BJ)": 0.15, "CCSD(T)": 0.19}], "agreement": {"margin": 0.05, "all methods": {"on_each_member's_sign": {"agree": 9, "disagree": 0}, "on_each_pair's_order": {"agree": 32, "disagree": 2, "too_close_to_tell": 2}}, "PBE0-D3(BJ) against ωB97M-V": {"on_each_member's_sign": {"agree": 9, "disagree": 0}, "on_each_pair's_order": {"agree": 33, "disagree": 0, "too_close_to_tell": 3}, "mean_difference": -0.0889, "mean_absolute_difference_as_percent_of_the_mean_size": 5.1, "mean_absolute_difference_in_changes_between_members_as_percent_of_their_mean_size": 5.3}, "r²SCAN-D4 against ωB97M-V": {"on_each_member's_sign": {"agree": 9, "disagree": 0}, "on_each_pair's_order": {"agree": 33, "disagree": 0, "too_close_to_tell": 3}, "mean_difference": -0.0122, "mean_absolute_difference_as_percent_of_the_mean_size": 1.7, "mean_absolute_difference_in_changes_between_members_as_percent_of_their_mean_size": 3.2}, "B2GP-PLYP-D3(BJ) against ωB97M-V": {"on_each_member's_sign": {"agree": 9, "disagree": 0}, "on_each_pair's_order": {"agree": 33, "disagree": 2, "too_close_to_tell": 1}, "mean_difference": -0.0578, "mean_absolute_difference_as_percent_of_the_mean_size": 5.9, "mean_absolute_difference_in_changes_between_members_as_percent_of_their_mean_size": 9.3}, "CCSD(T) against ωB97M-V": {"on_each_member's_sign": {"agree": 9, "disagree": 0}, "on_each_pair's_order": {"agree": 33, "disagree": 2, "too_close_to_tell": 1}, "mean_difference": -0.0778, "mean_absolute_difference_as_percent_of_the_mean_size": 6.0, "mean_absolute_difference_in_changes_between_members_as_percent_of_their_mean_size": 10.7}}}]}